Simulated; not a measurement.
{"formula": "LiPb2BiSe4", "space_group": "P2/m", "property": "relaxed structure and formation energy", "method": {"name": "r²SCAN+rVV10", "program": "dft"}, "notes": ["A learned potential took the relaxation's first steps, and DFT finished it. No distortion of lower symmetry was looked for, except any that an order of spins or orbitals brings, so the crystal may be unstable against one.", "The hull is built from a list of measured and predicted phases of these elements, in the same method. Most of those were relaxed by a learned potential and then loosely by DFT, which in a few left the potential's cell as it was.", "Without spin–orbit coupling, which lowers free atoms of Tl, Pb, Bi and Po, the cohesive energy is too high.", "A label such as Pb1 counts that element's sites, in the structure's order.", "The formation energy is relative to bcc Li, fcc Pb, rhombohedral Bi and trigonal Se.", "Our list of phases has no other structure of this formula, so none was compared.", "Without spin–orbit coupling, the gap in r²SCAN+rVV10 of a compound of Pb, Bi or Po can be far wider than the real one, as it is in PbTe and Bi₂Te₃.", "With spin–orbit coupling a gap in r²SCAN+rVV10 is usually too narrow, so it needn't be nearer the real one than the gap without."], "caution": "Some of these results are doubtful; see the notes after them.", "values": {"formation_energy_eV_per_atom": -0.72, "energy_above_hull_meV_per_atom": 29, "cohesive_energy_eV_per_atom": 3.37, "band_gap_eV": 0.25, "gap_is_direct": true, "least_direct_gap_eV": 0.25, "density_g_per_cm3": 7.43, "volume_Å3_per_atom": 26.44, "magnetic_order": "none", "formation_energy_with_spin_orbit_eV_per_atom": -0.639, "band_gap_with_spin_orbit_eV": 0.0, "states_at_fermi_level_with_spin_orbit_per_eV_per_atom": null, "dimensions_of_bonding": 3, "is_polar": false, "nearest_neighbours_Å": {"Li–Se": 2.81, "Bi–Se": 2.91, "Pb–Se": 3.0}, "neighbours": {"Li": "6 Se (2 at 2.81 and 4 at 2.91 Å) [LiSe₆ octahedron, angles 87 to 93°]", "Pb1": "6 Se (2 at 3.00 and 4 at 3.04 Å) [PbSe₆ octahedron, angles 85 to 95°]", "Pb2": "6 Se (4 at 3.07 and 2 at 3.10 Å) [PbSe₆ octahedron]", "Bi": "6 Se (2 at 2.91 and 4 at 2.95 Å) [BiSe₆ octahedron, angles 86 to 94°]", "Se1": "1 Li at 2.81 Å, 2 Bi at 2.95 Å and 3 Pb (2 at 3.04 and 1 at 3.10 Å)", "Se2": "1 Bi at 2.91 Å, 2 Li at 2.91 Å and 3 Pb (1 at 3.00 and 2 at 3.07 Å)"}, "lowest_mixture_of_other_formulas": [{"formula": "PbSe", "space_group": "Fm-3m", "share_of_atoms": 0.5, "formation_energy_eV_per_atom": -0.669, "structure_is_from": "the Materials Project"}, {"formula": "LiBiSe2", "space_group": "R-3m", "share_of_atoms": 0.5, "formation_energy_eV_per_atom": -0.828, "structure_is_by_analogy": true}], "energy_above_that_mixture_meV_per_atom": 29}, "structure": {"cell": {"a": 7.24, "b": 4.232, "c": 7.29, "beta": 108.73}, "sites": [["Li", "1a", 0, 0, 0], ["Pb", "1f", 0, 0.5, 0.5], ["Pb", "1g", 0.5, 0, 0.5], ["Bi", "1e", 0.5, 0.5, 0], ["Se", "2m", 0.2457, 0, 0.7699], ["Se", "2n", 0.2402, 0.5, 0.2331]], "relaxed_in": "r²SCAN+rVV10", "before_relaxation": {"source": "a calculated one from the Alexandria database", "space_group": "P2/m", "cell": {"a": 7.313, "b": 4.278, "c": 7.358, "beta": 108.78}, "sites": [["Li", "1a", 0, 0, 0], ["Pb", "1f", 0, 0.5, 0.5], ["Pb", "1g", 0.5, 0, 0.5], ["Bi", "1e", 0.5, 0.5, 0], ["Se", "2m", 0.2461, 0, 0.7703], ["Se", "2n", 0.24, 0.5, 0.2321]]}}, "notes_on_the_results": {"notes": ["The values with spin–orbit coupling rest on a further run, with no atom moved. All the others leave it out. In our tests on four compounds of Pb, formation energies lay 0.12 eV per atom below measured enthalpies on average without the coupling, and 0.03 below with it. Its states at the Fermi level have no value with spin–orbit coupling, since the mesh of k-points doesn't resolve so few.", "With a gap as narrow as this crystal's, r²SCAN+rVV10 can put the wrong valley lowest, as it does in Ge.", "Through its 6 Se, Li shares edges with 2 Li, 6 Pb and 4 Bi, and corners with 6 Pb. Through its 6 Se, Pb1 shares edges with 4 Li, 6 Pb and 2 Bi, and corners with 6 Bi. Through its 6 Se, Pb2 shares edges with 2 Li, 6 Pb and 4 Bi, and corners with 6 Li. Through its 6 Se, Bi shares edges with 4 Li, 6 Pb and 2 Bi, and corners with 6 Pb.", "No moments survive from a start with parallel spins.", "The band gap is direct, at Γ.", "With spin–orbit coupling any gap is at most 0.05 eV."], "on_the_method": {"known_error": "On compounds with a large volume per atom in our tests, it missed measured formation enthalpies by 0.06 eV per atom and volumes by 1.7% on average. Its competing phases and elements may have used any of our builds. Put on one zero, their energies agreed within 0.13 meV per atom in nine of ten, but about one magnetic run in fifty ended in another state."}}, "run_times": {"relaxation_and_ground_state": ["The learned potential PET-MAD, first guess at the structure, which DFT may not use (8 atoms): 10 s on 4 vCPUs (Intel Xeon).", "r²SCAN+rVV10 single point, 5 runs (8 atoms): from 9 s (54 k-points) to 32 s (200 k-points) on 4 vCPUs (Intel Xeon), summing to 82 s.", "r²SCAN+rVV10 relaxation (8 atoms, 96 k-points, 5 steps): 11 s on 16 vCPUs (Intel Xeon).", "r²SCAN+rVV10 single point with band energies, 2 runs (8 atoms, 120 k-points): 9 s (bands at 184 k-points) and 13 s (bands at 49 k-points) on 16 vCPUs (Intel Xeon).", "r²SCAN+rVV10 single point with band energies (8 atoms, 120 k-points, bands at 15 k-points): 27 s on 4 vCPUs (Intel Xeon).", "r²SCAN+rVV10+SOC single point with band energies (8 atoms, 54 k-points, bands at 12 k-points): 14 s on 16 vCPUs (Intel Xeon).", "r²SCAN+rVV10+SOC single point with density of states (8 atoms, 96 k-points, 768-point k-mesh for the density of states): 97 s on 16 vCPUs (AMD EPYC).", "Together these used 46 vCPU-minutes."]}}